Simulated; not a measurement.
{"film": "CuAl", "face": "η₂-CuAl(001)", "precursor": "Cu(acac)2", "co_reactants": ["AlH(CH3)2"], "abbreviations": {"Hacac": "acetylacetone (enol), C5H8O2", "acac": "acetylacetonate, C5H7O2"}, "about": "A calculated cycle of thermal atomic layer deposition (ALD), in growth on one face of the film itself, so it says nothing of nucleation on another material. Its values are calculated, and use a measurement only where they say so. The precursor and the process may never have been tried, and volatility wasn't calculated. * marks an adsorbed species, (g) a gas and (s) a solid. Formulas show which atoms are joined, and no multiple bonds.", "caveat": "In rev-vdW-DF2's tests of this slab with Cl, CO and an adatom, a finer k-mesh than the energies' moved an energy of adsorption by up to 0.02 eV (1.6%), a wider cell (where the site was the same) by 0.01 eV (1.1%), and more held layers by 0.05 eV (3.6%), where the percentages are of those energies' mean size. The film is taken to be this form of the crystal, though it may grow in another, or be amorphous.", "series": ["Thermal ALD on η₂-CuAl(001) with AlH(CH3)2, in which the metal's precursor changes", "Thermal ALD on η₂-CuAl(001) from Cu(acac)2, in which the co-reactant changes", "Thermal ALD from Cu(acac)2 and AlH(CH3)2, in which the film or its face changes"], "conditions": "Cu(acac)2 at 10 Pa for 2 s, then AlH(CH3)2 at 100 Pa for 10 s, each followed by 5 s in vacuum. Single AlH(CH3)2 units are in equilibrium with larger molecules, which are taken to land as such units with no barrier.", "method": {"slab": "The slab was cut from the crystal at rev-vdW-DF2's lattice (a = 12.064, b = 4.085, c = 6.914 Å), and is 11.3 Å thick, with its lowest 70% of atoms held and Al and Cu outermost. That cell is monoclinic, with β = 124.9°. In rev-vdW-DF2 it had the lowest surface energy of 43 endings of 6 low-index faces that aren't polar, each in its smallest cell, at chemical potentials midway between those of the film's equilibria with its two neighbouring solids.", "dft": "Plane-wave PAW DFT in our DFT code. Each adsorbed fragment and each step was calculated alone on a slab about 11 to 14 Å wide. Learned potentials proposed poses and paths, and rev-vdW-DF2 gave the structures and the adsorbates' harmonic vibrations. r²SCAN+rVV10, optB88-vdW and RPBE are single points on those. optB88-vdW is close kin to rev-vdW-DF2, so their agreement shows little. RPBE has no dispersion, and can leave a molecule unbound on those structures, which acts as a false barrier to its landing, so its kinetics means little for bulky precursors.", "network": "The steps were listed by rule: the loss of each ligand, the scissions of small fragments, chosen transfers of H and of ligands, and the ways to volatile products. A step outside that list may be faster. A metal complex or silane that any of our cycles doses is taken only in the pose in which it lands, even where a step makes it on the face. Some have a form that is lower by 0.2 to about 2 eV, so such a step can be far too slow. A larger ligand breaks down only by the one or two routes that a rough search with the learned potential PET-MAD found easiest, and takes H in one order. That choice matters: for one Ru precursor, adding other cycles' carbon fragments cut the growth 7 to 600 times, and the precursor's own deposition thousands of times. The co-reactant by itself runs on all this cycle's steps, which depend on the precursor's ligands, so its own deposit, and whether growth counts as self-limited, can differ greatly between cycles on one face.", "rates": "Harmonic transition-state theory, on the adsorbates' own modes less a saddle's lowest, with those under 50 cm⁻¹ raised to that, and ideal gases with their full entropy. There's no tunnelling, and equivalent paths count once. Diffusion and a molecule's landing in its adsorbed state are assumed to have no barrier. An atom joins or leaves a solid, with no barrier, as a bare adatom. On a flat face a lone one usually lies well above the solid, so the last ligand may leave more easily at a real step or island. A metal atom can also do so with one of the face's O, as at a kink, and in a further run with one halogen. Either can give etching, which may or may not be real. Where DFT's layers of a compound film's own elements, or of Al or Zn, gather into islands, atoms also pass straight between those and the solids, which can speed etching as well as growth, though a step's values are a lone adatom's. Other atoms first have to leave theirs.", "simulation": "Our own mean-field rate equations, with 15 sites a nm² and nothing fitted to measurements, ran from the clean face for up to 100 cycles. Residues can go on building up for thousands, so even a growth that isn't marked as still changing may later fall, or stop. By-products never return, one with a metal, Si or B but no C or H leaves no faster than its vapour pressure in that functional allows (where it isn't also a reactant, and the calculated solids and 100 Pa of O2 can make it up; RPBE's is often many powers of ten above the others', and can give false etching), and the face keeps its structure. In a cycle, residues stay on top and block the face, and a solid that their chemical potentials favour is only noted. The precursor was also run by itself, on the steps that all its cycles on this face share, and once more with its metal's carbides, nitrides, oxides and phosphides free to grow and one atomic layer of the film within reach. Any carbon of its own can also become graphite, with no barrier, in a third such run, and in no other. In those three its own O, and its N except on a nitride, are crowded as its other fragments are. No other solid has a surface of its own, so the model can miss the growth of an oxide that ends a real window. The cycles ended sooner only where they repeated exactly, or were very slow to integrate. Any others are marked as still changing if their deposit varied by over 5% plus 0.005 atoms a nm² in the last 30, unless they swing. A swing's mean can depend on the time steps. The metal and each calculated compound of the film's two elements can grow, with no barrier to nucleation or to mixing, though a bare metal atom reaches a compound only through its pure solid, and one atomic layer of the earlier film can react in each cycle, or in the whole of a reactant's run by itself. Many windows rest on that depth. Bare foreign adatoms that are under 1e-20 a site name no solid, unless the face also holds islands of them, or bare carbon chains.", "crowding": "A fragment's binding weakens as in DFT's layers of it, or of one with the same two or more atoms other than H, and steeply beyond the densest, which a small cell can make too sharp for a large ligand. Any other, and NH3, is raised by the layer's spreading pressure times its van der Waals footprint, and if it's volatile by at most its binding. Any attraction in DFT's layers is left out, unless single atoms gather into islands. A gas with a calculated vapour pressure counts as volatile above 1e-4 Pa, a sharp switch that can itself start or stop the growth. Only this cycle's own layers lend their curves, so another cycle on this face may crowd the same fragment differently. A molecule that may lie on top of the layer takes almost no room, so one that evaporates slowly can pile up past a layer. A metal complex's saddle is raised as its reactants are, and any other by the mean of its two sides. There are no hydrogen bonds between unlike species, so NH3 and H2O are hindered too much. In 5678 of our rev-vdW-DF2 calculations of a fragment or a saddle in a layer of another, made after this rule was chosen, the mean rise was 0.52 eV, and 0.80 eV by this rule, whose mean error was 0.50 eV (77% of the rises' mean size). 40% of those layers were of O, CO, Cl or F, and 75% on pure metals. A full layer can jam, since a step's products need their whole size in it, which can give a false lack of growth. Growth can be very sensitive to those sizes: making one residue 7% smaller cut one cycle's a hundredfold, and giving fragments that differ only in H their own sizes, in place of one, moved some onsets by over 200 K, in several functionals alike. The model also assumes that H crowds only H, that bare metal atoms crowd only each other, that a co-reactant's own O, N, halogen, Si, B, Al or Zn species crowd only each other (but for O beside a halide or oxide precursor), and that all the rest crowd each other. In DFT's layers those groups do crowd each other. The assumption stands in for a real layer's defects and for reactions on top of it, so the groups' amounts can add up to more than a real face holds. One further run has a single group. Where a layer was calculated in two cells, and its lone fragment binds more strongly in the wider one than in the narrower, that gain is left out, as is any smaller repulsion."}, "checks_against_measurements": ["This model missed our pass mark against published processes (70% of each outcome right, and temperatures within 50 K, better than guessing their median and 75% in order). So did an earlier version, whose cases guided its changes. It ran at its own doses, on flat faces, and is fitted to no case, but wasn't built blind to any. Growth counted, self-limited or not, at any temperature that the paper tried, unless one foreign solid stayed favoured. The figures are rev-vdW-DF2's. Its new cases are too few for a pass. Of 6 processes that grew the metal, it grew it in 3, but all of those are just old cases with one more dose. In 6 that grew an oxide or a nitride, it grew no metal, but nothing else either. For 7 precursors, its temperatures of decomposition were a mean 219 K from the published ones (42% of the absolute temperature; +162 K with its sign), or 120 K (23%; +40 K) if their carbon can become graphite, against 85 K for guessing their median. Many of the published ones are only upper bounds, and one is disputed. On the old cases, which are no test of the changes, it grew the metal in 19 of the 24 that did (RPBE in 4, and rev-vdW-DF2 in 2 if every adsorbate crowds every other), and wrongly in 3 of the 11 that didn't. It was off by 78 K (16%; +58 K) in 18 lowest reported temperatures of growth, against 47 K for guessing, and by 267 K (50%; +255 K) in 8 of decomposition, or 126 K (24%; +37 K) with graphite, against 86 K. Temperatures outside 50 to 650 °C count as those ends, and without graphite 9 of the 15 precursors didn't decompose below 650 °C. Most of the processes that grew the metal burn the ligands of Ru, Rh or Ir, and none confirms the model's growth from a chloride, or of a silicide or an aluminide.", "The model also missed our pass mark on published processes for Co, Cu, Ni, Pt, W and four nitrides, with no silicide or aluminide among them. They were listed beforehand, but the model was then changed after runs on closely related cycles, and a few weren't calculated. In rev-vdW-DF2 it grew the metal in 13 of 15 that did (7 if every adsorbate crowds every other, and 4 in RPBE), though two of those were only a Cu precursor's own decomposition. The count stayed at 13 until more of nitrogen's steps were added, which made it 14, but that came after these results had been seen, so the gain is no test. It grew the metal in just 2 of 12 more that had been set aside as poorer tests. It grew a conducting nitride in 2 of 10 that did, and only from 450 °C. Of 28 that gave an oxide, another nitride or nothing, it wrongly grew the conductor in 11 (4 with that crowding), and nothing in 14. With O₂ or O₃ as the only co-reactant, all 12 processes of Co, Cu, Ni and W really gave oxides, but it gave the metal in 7. It was off by a mean 122 K (23% of the absolute temperature; +89 K with its sign) in 11 lowest reported temperatures of growth, most of all on the nitrides, against 79 K for guessing their median. In 11 temperatures of decomposition, many only bounds and none on Cu or Ni, it was off by 264 K (51%; +264 K), or 135 K (26%; +84 K) with graphite, against 66 K. Those figures count as 650 °C the 2 that didn't grow below that, and the 7 that didn't decompose (1 with graphite).", "Against the tabulated enthalpies of 26 whole reactions of 12 precursors (halides, carbonyls and RuO₄), for each molecule of precursor, the mean absolute error was 1.57 eV (47% of the mean size) in rev-vdW-DF2, 1.59 (47%) in r²SCAN+rVV10, 1.94 (57%) in optB88-vdW and 1.76 (52%) in RPBE. Every one was too far uphill in every method, so the methods' spread doesn't show this error. VASP repeated three of them in all but RPBE, and was a further 0.05 to 0.36 eV uphill (2% to 13% of the error). In rev-vdW-DF2, 93 differences between them of over 0.3 eV (5.1 on average) were 15% off, and 95% had the right sign. So rev-vdW-DF2 missed our pass mark (0.5 eV and 15%). For 3 that burn two precursors' ligands, the mean absolute error was 5.53 eV (8.9% of the mean size) in rev-vdW-DF2, 4.46 (7.1%) in r²SCAN+rVV10, 5.67 (9.1%) in optB88-vdW and 4.88 (7.8%) in RPBE. So rev-vdW-DF2 missed our pass mark (the same).", "Against 15 barriers of small molecules on Ru, Rh, Ir and NiAl, derived from measurements (three are those of functionals that match molecular beams, one of them RPBE), the mean absolute error was 0.41 eV (46% of the mean size) in rev-vdW-DF2, 0.50 (55%) in r²SCAN+rVV10, 0.35 (39%) in optB88-vdW and 0.16 (18%) in RPBE. On average rev-vdW-DF2 put the 7 from the gas 0.56 eV (77%) too low, the 5 splittings on the surface 0.29 eV (31%) too low and the 3 recombinations 0.28 eV (22%) too high. In rev-vdW-DF2, 29 differences between them of over 0.2 eV (0.87 on average) were 58% off, and 86% had the right sign. So rev-vdW-DF2 missed our pass mark (0.2 eV and 25%, with differences under 50% off and 85% right in sign). RPBE met it. Trends between faces are barely tested. No measured case had a halogen, a precursor or a large ligand, or was on Mo or a silicide.", "Against 9 binding energies of H, O and small molecules on Ru, Rh and Ir, derived from measurements, the mean absolute error was 0.33 eV (29% of the mean size) in rev-vdW-DF2, 0.49 (43%) in r²SCAN+rVV10, 0.33 (29%) in optB88-vdW and 0.29 (25%) in RPBE. In rev-vdW-DF2, all of them were too strong. RPBE's error is mostly that of NH₃ and two alkanes, which it binds too weakly or not at all. In rev-vdW-DF2, 7 differences between them of over 0.2 eV (0.61 on average) were 25% off, and 100% had the right sign. So rev-vdW-DF2 missed our pass mark (0.2 eV and 25%, with differences under 50% off and 85% right in sign). Trends between faces are barely tested. No measured case had a halogen, a precursor or a large ligand, or was on Mo or a compound."], "this_network": {"fragments": 80, "steps": {"with a saddle": 110, "with no saddle on their lowest proposed path": 2, "with an estimated top": 2}, "layers": 14}, "how_steps_are_given": "Each functional's list is the reaction energy and the barrier (electronic, in eV), and log10 of the rate constant per second at 200, 300 and 400 °C. All are for the bare face, and count from reactants that lie apart, so crowding changes them. A rate is the constant times each reactant's coverage, and a landing's is for one site at its dose's pressure. The bonds and the prefactor are rev-vdW-DF2's, and the prefactor goes with the electronic barrier at 300 °C. The lists of fastest steps rank only scissions, chosen transfers and desorption, and not additions or most other reverse steps, which may be faster.", "cycle": {"simulation": "rev-vdW-DF2's at 50 °C", "outcome": "growth, with solid Al2O3 favoured; the co-reactant by itself, from the clean face, goes on depositing its own metal", "its last cycle's balance for each Cu atom, to two figures, without traces but with side reactions, which an endless supply of gas can make huge": "Cu(acac)2(g) + 2.5 [AlH(CH3)2]2(g) + 0.18 [AlH(CH3)2]3(g) → 0.98 CuAl(s) + 1.8 Al(acac)(CH3)2(g) + 0.26 AlH2(acac)(g) + 2.5 Al(CH3)3(g) + 2.5 H2(g)", "doubt": "For its gases to leave at 50 °C, the model's crowding has to weaken their binding: AlH2(acac)'s by at least 1.3 eV. On a real face they may stay, or react in another way.", "route": "One closed route along that cycle's net flows, for one unit of CuAl. Others run beside it, so its net reaction needn't be the balance.", "net": {"reaction": "Cu(acac)2(g) + 5/2 [AlH(CH3)2]2(g) → CuAl(s) + 2 Al(acac)(CH3)2(g) + 2 Al(CH3)3(g) + 5/2 H2(g)", "electronic energy, and free energy at 200, 300 and 400 °C with each gas at 1 bar, in eV": {"rev-vdW-DF2": [-4.03, -6.03, -6.41, -6.8], "r²SCAN+rVV10": [-3.88, -5.88, -6.26, -6.65], "optB88-vdW": [-3.83, -5.84, -6.22, -6.61], "RPBE": [-3.72, -5.72, -6.1, -6.49]}, "agreement": "The functionals agree on the sign at 300 °C, where they differ by up to 0.31 eV, or 5% of its mean size.", "by_other_methods": {"about": "Enthalpy at 298 K, partly from measurement. The gases and the solid's free atoms are in each method, in Gaussians, with rev-vdW-DF2's vibrations. The atoms condense by their elements' measured enthalpies of sublimation (CRC Handbook, 2000), and a compound forms from its elements in rev-vdW-DF2. It has no spin–orbit coupling, whose lowering of a heavy atom would put deposition further downhill. No rate or simulation uses it. Against the tabulated enthalpies of 12 reductions of gaseous halides and oxides by H₂, the mean absolute error was 0.46 eV (20% of the mean size) in ωB97M-V, 0.55 (23%) in ωB97M(2) and 0.35 (15%) in CCSD(T). So ωB97M-V missed our pass mark (0.5 eV and 15%). On the 26 reactions by which the slabs' methods were checked, the mean absolute error was 0.72 eV (21% of the mean size) in ωB97M-V, 0.85 (25%) in ωB97M(2) and 0.32 (9.4%) in CCSD(T). On the 3 that burn ligands, the mean absolute error was 1.68 eV (2.7% of the mean size) in ωB97M-V, 1.68 (2.7%) in ωB97M(2) and 0.32 (2.1%) in CCSD(T) (on the 1 that gave a value). No scored case had Rh or Ir.", "enthalpy_at_25_°C_eV": {"ωB97M-V": -4.06, "ωB97M(2)": -4.06}}}, "doses": [{"dose": "Cu(acac)2", "sum": "Cu(acac)2(g) + 3 AlH(CH3)* → CuAl(s) + Al(acac)(CH3)2(g) + Al(acac)(CH3)* + 3/2 H2(g)", "steps": [{"step": "Cu(acac)2(g) → Cu(acac)2*", "rev-vdW-DF2": [-4.41, 0.0, 3.7, 3.7, 3.6], "r²SCAN+rVV10": [-4.57, 0.0, 3.7, 3.7, 3.6], "optB88-vdW": [-4.7, 0.0, 3.7, 3.7, 3.6], "RPBE": [-2.29, 0.0, 3.7, 3.7, 3.6]}, {"step": "Cu(acac)2* → Cu(acac)* + acac*, with no saddle by assumption", "note": "Many starts of Cu(acac)2* fell apart as they relaxed on the learned potential PET-MAD, so the simulation lets it split and rejoin with no saddle, beside any path that has one. DFT didn't test that.", "reaction_energy_eV": {"rev-vdW-DF2": -1.12, "r²SCAN+rVV10": -0.99, "optB88-vdW": -1.19, "RPBE": -0.93}}, {"step": "Cu(acac)* → Cu* + acac*", "rev-vdW-DF2": [0.08, 0.61, 7.9, 9.1, 9.9], "r²SCAN+rVV10": [0.22, 0.72, 6.7, 8.1, 9.1], "optB88-vdW": [0.07, 0.62, 7.8, 9.1, 9.9], "RPBE": [-0.35, 0.17, 12.6, 13.0, 13.1], "bonds_at_the_saddle": "Cu–O 3.33 Å", "log10_prefactor": 14.5}, {"step": "AlH(CH3)* → Al(CH3)* + H*", "times": "3", "rev-vdW-DF2": [0.35, 0.82, 5.1, 6.6, 7.7], "r²SCAN+rVV10": [0.52, 0.92, 4.0, 5.7, 6.9], "optB88-vdW": [0.3, 0.86, 4.7, 6.3, 7.4], "RPBE": [0.29, 0.81, 5.3, 6.7, 7.8], "bonds_at_the_saddle": "Al–H 2.55 Å", "log10_prefactor": 13.8}, {"step": "Al(CH3)* + acac* → Al(acac)(CH3)*", "times": "2", "rev-vdW-DF2": [-1.27, 0.5, 7.2, 8.1, 8.7], "r²SCAN+rVV10": [-1.49, 0.45, 7.7, 8.5, 9.1], "optB88-vdW": [-1.28, 0.5, 7.2, 8.1, 8.7], "RPBE": [-0.67, 0.63, 5.7, 6.9, 7.7], "bonds_at_the_saddle": "Al–O 3.25 Å", "log10_prefactor": 12.4}, {"step": "Al(CH3)* → Al* + CH3*", "rev-vdW-DF2": [-0.15, 0.39, 7.7, 8.5, 9.0], "r²SCAN+rVV10": [-0.12, 0.43, 7.3, 8.1, 8.7], "optB88-vdW": [-0.17, 0.39, 7.8, 8.5, 9.0], "RPBE": [0.01, 0.63, 5.2, 6.3, 7.1], "bonds_at_the_saddle": "Al–C 3.16 Å", "log10_prefactor": 11.9}, {"step": "Al(acac)(CH3)* + CH3* → Al(acac)(CH3)2*", "rev-vdW-DF2": [0.51, 0.87, 2.4, 4.0, 5.1], "r²SCAN+rVV10": [0.46, 0.82, 2.9, 4.4, 5.5], "optB88-vdW": [0.53, 0.89, 2.2, 3.8, 5.0], "RPBE": [0.68, 1.07, 0.3, 2.3, 3.6], "bonds_at_the_saddle": "Al–C 2.07 Å", "log10_prefactor": 11.6}, {"step": "Al(acac)(CH3)2* → Al(acac)(CH3)2(g)", "rev-vdW-DF2": [2.21, 2.21, -2.8, 1.2, 4.1], "r²SCAN+rVV10": [2.38, 2.38, -4.7, -0.3, 2.7], "optB88-vdW": [2.42, 2.42, -5.1, -0.7, 2.4], "RPBE": [0.32, 0.32, 13.0, 13.1, 13.1], "log10_prefactor": 20.7}, {"step": "2 H* → H2*", "times": "3/2", "rev-vdW-DF2": [0.36, 0.85, 4.6, 6.1, 7.2], "r²SCAN+rVV10": [0.34, 0.98, 3.3, 5.0, 6.2], "optB88-vdW": [0.46, 0.93, 3.8, 5.4, 6.6], "RPBE": [0.26, 0.89, 4.3, 5.8, 6.9], "bonds_at_the_saddle": "H–H 0.97 Å", "log10_prefactor": 13.6}, {"step": "H2* → H2(g)", "times": "3/2", "rev-vdW-DF2": [0.05, 0.05, 12.0, 12.0, 11.9], "r²SCAN+rVV10": [0.05, 0.05, 12.1, 12.0, 11.9], "optB88-vdW": [0.06, 0.06, 11.9, 11.9, 11.8], "RPBE": [-0.01, 0.0, 12.7, 12.5, 12.4], "log10_prefactor": 12.4}, {"step": "Cu* → Cu(s)", "reaction_energy_eV": {"rev-vdW-DF2": -0.56, "r²SCAN+rVV10": -0.84, "optB88-vdW": -0.5, "RPBE": -0.47}}, {"step": "2/3 Cu(s) + Al* → 1/3 Cu2Al3(s)", "times": "3/2", "reaction_energy_eV": {"rev-vdW-DF2": -0.43, "r²SCAN+rVV10": -0.69, "optB88-vdW": -0.33, "RPBE": -0.49}}, {"step": "Cu2Al3(s) → 2 CuAl(s) + Al*", "times": "1/2", "reaction_energy_eV": {"rev-vdW-DF2": 0.11, "r²SCAN+rVV10": 0.38, "optB88-vdW": 0.03, "RPBE": 0.16}}]}, {"dose": "AlH(CH3)2", "sum": "Al(acac)(CH3)* + 5/2 [AlH(CH3)2]2(g) → Al(acac)(CH3)2(g) + 2 Al(CH3)3(g) + 3 AlH(CH3)* + H2(g)", "steps": [{"step": "[AlH(CH3)2]2(g) → 2 AlH(CH3)2*", "times": "5/2", "rev-vdW-DF2": [-1.96, 0.0, 4.8, 4.4, 2.9], "r²SCAN+rVV10": [-2.32, 0.0, 4.9, 4.8, 4.2], "optB88-vdW": [-1.93, 0.0, 4.8, 4.5, 3.1], "RPBE": [-0.69, 0.0, 4.7, 3.1, 1.2]}, {"step": "AlH(CH3)2* → Al(CH3)2* + H*", "times": "2", "rev-vdW-DF2": [0.24, 0.68, 6.6, 7.8, 8.6], "r²SCAN+rVV10": [0.39, 0.74, 5.9, 7.2, 8.2], "optB88-vdW": [0.2, 0.74, 5.9, 7.2, 8.2], "RPBE": [0.26, 0.75, 5.8, 7.2, 8.1], "bonds_at_the_saddle": "Al–H 2.62 Å", "log10_prefactor": 13.7}, {"step": "AlH(CH3)2* → AlH(CH3)* + CH3*", "times": "3", "note": "Its lowest proposed path had no saddle. Any further barrier is the height of a pose on that path over the lowest one.", "rev-vdW-DF2": [-0.3, 0.2, 12.0, 12.5, 12.8], "r²SCAN+rVV10": [-0.08, 0.32, 10.7, 11.4, 11.9], "optB88-vdW": [-0.39, 0.14, 12.6, 13.0, 13.1], "RPBE": [-0.43, 0.09, 13.0, 13.1, 13.1], "log10_prefactor": 14.2}, {"step": "Al(acac)(CH3)* + CH3* → Al(acac)(CH3)2*", "values": "as above"}, {"step": "Al(acac)(CH3)2* → Al(acac)(CH3)2(g)", "values": "as above"}, {"step": "Al(CH3)2* + CH3* → Al(CH3)3*", "times": "2", "rev-vdW-DF2": [0.28, 0.33, 8.5, 9.1, 9.6], "r²SCAN+rVV10": [0.12, 0.24, 9.6, 10.0, 10.3], "optB88-vdW": [0.32, 0.35, 8.4, 9.0, 9.5], "RPBE": [0.28, 0.32, 8.7, 9.3, 9.7], "bonds_at_the_saddle": "Al–C 2.78 Å", "log10_prefactor": 12.1}, {"step": "Al(CH3)3* → Al(CH3)3(g)", "times": "2", "rev-vdW-DF2": [1.25, 1.25, 5.7, 7.9, 9.4], "r²SCAN+rVV10": [1.51, 1.51, 2.9, 5.6, 7.4], "optB88-vdW": [1.26, 1.26, 5.6, 7.8, 9.3], "RPBE": [0.37, 0.37, 13.0, 13.1, 13.1], "log10_prefactor": 18.9}, {"step": "2 H* → H2*", "values": "as above"}, {"step": "H2* → H2(g)", "values": "as above"}]}]}, "competing_reactions": {"fastest_steps_of_each_reactant_and_ligand": {"Cu(acac)2*": [{"step": "Cu(acac)2* → Cu(acac)* + acac*, with no saddle by assumption", "values": "as above"}, {"step": "Cu(acac)2* → Cu(acac)* + acac*", "rev-vdW-DF2": [-1.12, 0.3, 9.5, 10.1, 10.6], "r²SCAN+rVV10": [-0.99, 0.41, 8.4, 9.2, 9.7], "optB88-vdW": [-1.19, 0.28, 9.8, 10.3, 10.7], "RPBE": [-0.93, 0.0, 13.0, 13.1, 13.1], "bonds_at_the_saddle": "Cu–O 2.88 Å", "log10_prefactor": 12.8}, {"step": "Cu(acac)2* → Cu(CH3C(O)CHC(CH2)O)(acac)* + H*", "rev-vdW-DF2": [-0.75, 0.7, 5.2, 6.2, 7.0], "r²SCAN+rVV10": [-0.74, 0.86, 3.5, 4.8, 5.8], "optB88-vdW": [-0.86, 0.64, 5.9, 6.8, 7.5], "RPBE": [-0.37, 0.86, 3.5, 4.8, 5.8], "bonds_at_the_saddle": "C–H 1.64 Å", "log10_prefactor": 12.4}, {"step": "Cu(acac)2* → Cu(acac)2(g)", "rev-vdW-DF2": [4.41, 4.41, -28.3, -20.1, -14.5], "r²SCAN+rVV10": [4.57, 4.57, -30.0, -21.6, -15.7], "optB88-vdW": [4.7, 4.7, -31.4, -22.7, -16.7], "RPBE": [2.29, 2.29, -5.7, -1.5, 1.4], "log10_prefactor": 18.6}], "AlH(CH3)2*": [{"step": "AlH(CH3)2* → AlH(CH3)* + CH3*", "values": "as above"}, {"step": "AlH(CH3)2* → Al(CH3)2* + H*", "values": "as above"}, {"step": "AlH(CH3)2* → AlH(CH3)2(g)", "rev-vdW-DF2": [1.75, 1.75, 0.3, 3.3, 5.5], "r²SCAN+rVV10": [2.03, 2.03, -2.7, 0.9, 3.4], "optB88-vdW": [1.75, 1.75, 0.3, 3.4, 5.5], "RPBE": [1.03, 1.03, 8.1, 9.8, 10.9], "log10_prefactor": 18.8}], "acac*": [{"step": "acac* → CH3CCHC(CH3)O* + O*", "rev-vdW-DF2": [-0.55, 0.29, 8.9, 9.3, 9.7], "r²SCAN+rVV10": [-0.32, 0.53, 6.4, 7.3, 7.9], "optB88-vdW": [-0.67, 0.15, 10.4, 10.6, 10.7], "RPBE": [-0.16, 0.64, 5.2, 6.2, 7.0], "bonds_at_the_saddle": "C–O 1.98 Å", "log10_prefactor": 11.9}, {"step": "acac* → CH3C(CH)O* + CH3CO*", "rev-vdW-DF2": [0.01, 0.48, 7.0, 7.8, 8.3], "r²SCAN+rVV10": [0.18, 0.67, 5.0, 6.1, 6.9], "optB88-vdW": [-0.09, 0.38, 8.1, 8.6, 9.1], "RPBE": [0.03, 0.72, 4.4, 5.7, 6.5], "bonds_at_the_saddle": "C–C 2.10 Å", "log10_prefactor": 12.0}, {"step": "acac* → CH3C(O)CHC(CH2)O* + H*", "rev-vdW-DF2": [-0.42, 0.75, 5.1, 6.1, 6.9], "r²SCAN+rVV10": [-0.36, 0.93, 3.2, 4.6, 5.6], "optB88-vdW": [-0.51, 0.71, 5.5, 6.5, 7.2], "RPBE": [-0.21, 1.14, 0.9, 2.7, 4.0], "bonds_at_the_saddle": "C–H 1.64 Å", "log10_prefactor": 12.8}], "CH3*": [{"step": "CH3* → CH2* + H*", "rev-vdW-DF2": [0.47, 1.75, -4.9, -2.0, 0.1], "r²SCAN+rVV10": [0.65, 1.89, -6.4, -3.1, -0.9], "optB88-vdW": [0.37, 1.79, -5.3, -2.3, -0.1], "RPBE": [0.61, 1.88, -6.2, -3.0, -0.8], "bonds_at_the_saddle": "C–H 1.62 Å", "log10_prefactor": 13.5}, {"step": "CH3* → CH3(g)", "rev-vdW-DF2": [2.46, 2.46, -9.4, -5.0, -2.0], "r²SCAN+rVV10": [2.31, 2.31, -7.8, -3.7, -0.9], "optB88-vdW": [2.5, 2.5, -9.7, -5.3, -2.2], "RPBE": [2.09, 2.09, -5.4, -1.8, 0.8], "log10_prefactor": 16.6}]}, "the_precursor_alone": {"about": "One dose and purge of the precursor on the clean face at 400 °C, in rev-vdW-DF2's simulation.", "gases_given_off_less_taken_up_per_nm2": {"Cu(acac)2(g)": -3.9, "H2(g)": 2.8, "CH3CHO(g)": 2.1, "CH2CHCHCCH2(g)": 1.7, "CH3CCH(g)": 0.84, "CH3C(O)CHCCH2(g)": 0.73, "CH2CCHCCH(g)": 0.4}, "left_on_each_nm2": {"O*": 7.2, "Al(acac)*": 2.3, "CHCC*": 1.3, "Cu*": 0.58, "CH3C(O)CHC(CH2)O*": 0.29, "Al*": 0.24}, "one_of_its_routes": "22/5 CuAl(s) + Cu(acac)2(g) → 3/5 Cu9Al4(s) + 2 Al(acac)*", "steps": [{"step": "Cu(acac)2(g) → Cu(acac)2*", "values": "as above"}, {"step": "Cu(acac)2* → Cu(acac)* + acac*, with no saddle by assumption", "values": "as above"}, {"step": "Cu(acac)* → Cu* + acac*", "values": "as above"}, {"step": "Cu* → Cu(s)", "values": "as above"}, {"step": "9/5 CuAl(s) → 1/5 Cu9Al4(s) + Al*", "times": "22/9", "reaction_energy_eV": {"rev-vdW-DF2": 0.4, "r²SCAN+rVV10": 0.63, "optB88-vdW": 0.31, "RPBE": 0.45}}, {"step": "Al* + acac* → Al(acac)*", "times": "2", "note": "Its top is the highest of several saddles.", "rev-vdW-DF2": [-0.51, 0.72, 4.9, 6.2, 7.2], "r²SCAN+rVV10": [-0.54, 0.8, 4.0, 5.5, 6.5], "optB88-vdW": [-0.51, 0.75, 4.5, 5.9, 6.9], "RPBE": [0.03, 0.57, 6.5, 7.5, 8.3], "bonds_at_the_saddle": "Al–O 1.79 Å", "log10_prefactor": 12.5}, {"step": "9/4 Cu(s) + Al* → 1/4 Cu9Al4(s)", "times": "4/9", "reaction_energy_eV": {"rev-vdW-DF2": -0.84, "r²SCAN+rVV10": -1.13, "optB88-vdW": -0.69, "RPBE": -0.91}}]}, "by_thermodynamics": {"about": "Each reactant's most favourable overall reaction by itself or with the film, whatever its rate, among the calculated solids and this network's gases, by rev-vdW-DF2's free energy at 300 °C.", "Cu(acac)2": {"reaction": "106/5 CuAl(s) + Cu(acac)2(g) → 37/15 Cu9Al4(s) + 4/3 Al2O3(s) + 13/6 Al4C3(s) + 7/2 CH4(g)", "electronic energy, and free energy at 200, 300 and 400 °C with each gas at 1 bar, in eV": {"rev-vdW-DF2": [-17.23, -18.26, -18.37, -18.51], "r²SCAN+rVV10": [-18.86, -19.88, -20.0, -20.13], "optB88-vdW": [-18.73, -19.76, -19.87, -20.01], "RPBE": [-13.02, -14.05, -14.16, -14.3]}, "agreement": "The functionals agree on the sign at 300 °C, where they differ by up to 5.84 eV, or 32% of its mean size."}, "AlH(CH3)2": {"reaction": "AlH(CH3)2(g) → 1/4 Al4C3(s) + H2(g) + 5/4 CH4(g)", "electronic energy, and free energy at 200, 300 and 400 °C with each gas at 1 bar, in eV": {"rev-vdW-DF2": [-1.36, -1.75, -1.82, -1.89], "r²SCAN+rVV10": [-1.48, -1.88, -1.94, -2.01], "optB88-vdW": [-1.33, -1.72, -1.79, -1.85], "RPBE": [-0.99, -1.39, -1.45, -1.52]}, "agreement": "The functionals agree on the sign at 300 °C, where they differ by up to 0.49 eV, or 28% of its mean size."}}, "decomposition_in_the_gas": {"method": "Single points in Gaussian bases in our DFT code, on PBE0-D3(BJ) structures, for the single steps that a search with the learned potential OrbMol-v2 found likeliest. Saddles have transition-state theory's rates, and bonds that break without one a ceiling, from rejoining at every collision. The rates are for 10 Pa of the vapour in 100 Pa of N2, and are forward ones alone, so less is lost where the products rejoin. Surfaces, chains and routes of several steps aren't counted, and can be far faster. Against 5 measured rates of silanes' and aluminium alkyls' eliminations at high pressure, the rates were off by a mean factor of 18.1 in ωB97M-V, 19.8 in PBE0-D3(BJ) and 86.0 in r²SCAN-D4. As free-energy barriers, in ωB97M-V, 8 differences between them of over 0.2 eV (0.68 on average) were 29% off, and 100% had the right sign. So ωB97M-V missed our pass mark (tenfold, with differences under 50% off and 85% right in sign). No transition metal's rate was checked, nor the slowing at low pressure. These rates aren't in the simulation.", "Cu(acac)2": {"fastest_at_400_°C": "Cu(acac)2 → Cu(acac) + acac", "log10 of a ceiling on the calculated channels' forward rate per second at 200, 300 and 400 °C": {"ωB97M-V": [-11.2, -6.0, -2.1], "PBE0-D3(BJ)": [-11.6, -6.8, -3.0], "r²SCAN-D4": [-8.2, -4.2, -1.4], "ωB97M(2)": [-9.2, -4.1, -0.4]}}, "AlH(CH3)2": {"fastest_at_400_°C": "AlH(CH3)2 → AlH(CH3) + CH3", "log10 of a ceiling on the calculated channels' forward rate per second at 200, 300 and 400 °C": {"ωB97M-V": [-20.9, -14.0, -9.5], "PBE0-D3(BJ)": [-19.9, -12.5, -7.8], "r²SCAN-D4": [-18.8, -11.5, -6.9], "ωB97M(2)": [-21.1, -13.9, -9.3], "CCSD(T)": [-20.2, -13.2, -8.7]}, "notes_on_the_results": {"doubts": ["The splitting of Al2H2(CH3)4 or Al3H3(CH3)6 isn't counted as decomposition. In ωB97M-V, under 0.1% of the formula units in 10 Pa are single AlH(CH3)2 at 100 °C, and 99.9% at 400 °C. The total lacks their reactions with each other, and the oligomers' own channels."]}}}}, "simulated_growth": {"about": "Simulated every 25 °C. Growth is the metal's atoms a nm² in the last cycle, and counts from 0.15. It's unlimited, as in chemical vapour deposition, if it's over 30 or if a dose of the precursor by itself still deposits over a quarter as much after 200 to 1,900 s of it, on the shared steps, which lack any traps or routes that this cycle's add. That deposit may then still be changing, by tenfold or more. What one reactant deposits otherwise is named at about that share, and etching is a net loss of the metal. Such rates assume an endless supply of gas. Self-limited growth needn't be saturated, since the cycle may clear the residues that stop a reactant by itself. A window is where growth is self-limited, the metal's share of the deposit is within 9 at.% of the film's, the precursor doesn't go on depositing with its residues, and no foreign solid is named. One is named only if it's favoured at the end of every dose (in unlimited growth, of the precursor's), among the elements and the incomplete set of compounds, nearly all binary, that were calculated. The face also has to hold over one atom a nm² of each of its foreign elements, even if only in whole ligands, so a solid may be favoured within a window too. Of several, the one that gains most for each of its atoms is named, though another may be more stable. Where the cycles swing, and no solid passes that test in all of them, one that passes it in over half of them is named. All four functionals put every checked deposition from a halide, a carbonyl or RuO4 too far uphill, by about half of its enthalpy's mean size, so a lack of growth, or etching, may be false even where they agree.", "doubt": "Any metal from the precursor by itself grows at this compound face's rates, though it would soon cover the face, so such growth may be false. As the precursor lands, a ligand already lets go of much of its hold on the metal, so its binding includes that, and its first barriers aren't those of the whole molecule. Whether a search finds such a form is partly chance, and can make similar precursors' binding differ by over 2 eV. The precursor's carbon has no sink in the model's main runs, so any that stays shuts the face, and limits the growth by assumption. A lack of deposition by the precursor alone, or a window's upper end, is therefore no sign that it's stable. In the other limit, if its carbon can also become graphite with no barrier, which may be too easy, the precursor alone still stops up to 650 °C in rev-vdW-DF2. Other residues, or fragments that don't reach bare C, can still shut the face, so that is no sign of stability either. At 125 °C in RPBE the cycles don't settle, but swing, and their mean is given. Such swings need the model's uniform layer, and may not be real. Near or below the simulated amounts of O*, DFT's layers rebuild the face or react, so their saturation is unsure, and a real face may go on reacting.", "rev-vdW-DF2": {"outcomes": {"50 to 100 °C": "growth, with solid Al2O3 favoured; the co-reactant by itself, from the clean face, goes on depositing its own metal", "125 °C": "growth, off the film's composition, with solid Al2O3 favoured; the co-reactant by itself, from the clean face, goes on depositing its own metal", "150 to 525 °C": "the cycles deposit an excess of the co-reactant's metal, off the film's composition, with solid Al2O3 favoured; the co-reactant by itself, from the clean face, goes on depositing its own metal", "550 to 650 °C": "the cycles deposit an excess of the co-reactant's metal, off the film's composition, with solid C favoured; a dose converts or removes nearly all of the main solid within reach, so the amounts may depend on that assumed depth; the co-reactant by itself, from the clean face, goes on depositing its own metal"}, "°C": [100, 150, 200, 250, 300, 350, 400], "Cu in a cycle": [2.9, 2.5, 0.51, 0.78, 1.2, 1.3, 1.8], "Al in a cycle": [3.7, 43, 990, 7800, 160000, 590000, 1700000], "Cu from the precursor alone, with no sink for its carbon": [0, 0, 0, 0, 0, 0, 0], "Cu from the precursor alone, if its residues can form solids, and its carbon graphite, with no barrier": [0, 0, 0, 0, 0, 0, 0], "atoms from AlH(CH3)2 alone, in one dose after a long exposure of the clean face": [52, 1500, 19000, 160000, 840000, 3100000, 4400000], "still_changing_in_the_last_cycle": "200 and 250 to 275 °C", "C left in broken ligands by its first dose": [13, 12, 12, 11, 10, 6.0, 5.5]}, "r²SCAN+rVV10": {"outcomes": {"50 to 75 °C": "no growth of CuAl, with solid Al2O3 favoured", "100 °C": "no growth of CuAl, with solid Al2O3 favoured; the co-reactant by itself, from the clean face, goes on depositing its own metal", "125 to 150 °C": "growth, with solid Al2O3 favoured; the co-reactant by itself, from the clean face, goes on depositing its own metal", "175 °C": "growth, off the film's composition, with solid Al2O3 favoured; a dose converts or removes nearly all of the main solid within reach, so the amounts may depend on that assumed depth; the co-reactant by itself, from the clean face, goes on depositing its own metal", "200 to 450 °C": "the cycles deposit an excess of the co-reactant's metal, off the film's composition, with solid Al2O3 favoured; the co-reactant by itself, from the clean face, goes on depositing its own metal", "475 to 525 °C": "the cycles deposit an excess of the co-reactant's metal, off the film's composition, with solid Al2O3 favoured; a dose converts or removes nearly all of the main solid within reach, so the amounts may depend on that assumed depth; the co-reactant by itself, from the clean face, goes on depositing its own metal", "550 to 575 °C": "the cycles deposit an excess of the co-reactant's metal, off the film's composition, with solid Al4C3 favoured; a dose converts or removes nearly all of the main solid within reach, so the amounts may depend on that assumed depth; the co-reactant by itself, from the clean face, goes on depositing its own metal", "600 to 650 °C": "the cycles deposit an excess of the co-reactant's metal, off the film's composition, with solid C favoured; a dose converts or removes nearly all of the main solid within reach, so the amounts may depend on that assumed depth; the co-reactant by itself, from the clean face, goes on depositing its own metal"}, "°C": [100, 150, 200, 250, 300, 350, 400], "Cu in a cycle": [0.1, 2.8, 3.0, 1.1, 1.1, 1.3, 1.9], "Al in a cycle": [0.095, 3.0, 37, 810, 8500, 140000, 580000], "Cu from the precursor alone, with no sink for its carbon": [0, 0, 0, 0, 0, 0, 0], "Cu from the precursor alone, if its residues can form solids, and its carbon graphite, with no barrier": [0, 0, 0, 0, 0, 0, 0], "atoms from AlH(CH3)2 alone, in one dose after a long exposure of the clean face": [0.27, 11, 300, 4600, 37000, 210000, 940000], "still_changing_in_the_last_cycle": "75 to 100 and 275 to 300 °C", "earlier_cycles_that_did_grow_where_the_last_doesn't,_if_ten_or_more": {"100 °C": 79}, "C left in broken ligands by its first dose": [14, 13, 13, 12, 12, 7.7, 5.1], "at_100_°C_where_the_cycles_give_no_growth": {"left_on_each_nm2": {"AlH2(CH3)*": 8.0, "CH3C(CH)O*": 2.1, "CH3C(O)CHC(CH2)O*": 1.9, "O*": 1.6}}}, "optB88-vdW": {"outcomes": {"50 °C": "no growth of CuAl, with solid Al2O3 favoured; the co-reactant by itself, from the clean face, goes on depositing its own metal", "75 to 125 °C": "growth, with solid Al2O3 favoured; the co-reactant by itself, from the clean face, goes on depositing its own metal", "150 to 175 °C": "growth, off the film's composition, with solid Al2O3 favoured; the co-reactant by itself, from the clean face, goes on depositing its own metal", "200 to 550 °C": "the cycles deposit an excess of the co-reactant's metal, off the film's composition, with solid Al2O3 favoured; the co-reactant by itself, from the clean face, goes on depositing its own metal", "575 to 650 °C": "the cycles deposit an excess of the co-reactant's metal, off the film's composition, with solid C favoured; a dose converts or removes nearly all of the main solid within reach, so the amounts may depend on that assumed depth; the co-reactant by itself, from the clean face, goes on depositing its own metal"}, "°C": [100, 150, 200, 250, 300, 350, 400], "Cu in a cycle": [2.4, 4.1, 2.8, 1.1, 0.47, 1.1, 1.1], "Al in a cycle": [2.3, 7.8, 39, 560, 4200, 22000, 71000], "Cu from the precursor alone, with no sink for its carbon": [0, 0, 0, 0, 0, 0, 0], "Cu from the precursor alone, if its residues can form solids, and its carbon graphite, with no barrier": [0, 0, 0, 0, 0, 0, 0], "atoms from AlH(CH3)2 alone, in one dose after a long exposure of the clean face": [9.0, 270, 4100, 38000, 220000, 790000, 2200000], "still_changing_in_the_last_cycle": "50, 200 to 300 and 350 to 375 °C", "earlier_cycles_that_did_grow_where_the_last_doesn't,_if_ten_or_more": {"50 °C": 93}, "where_the_layer_swings_from_cycle_to_cycle_so_that_the_last_ones'_mean_is_given": "175 °C", "C left in broken ligands by its first dose": [12, 11, 11, 11, 10, 8.8, 5.8], "at_50_°C_where_the_cycles_give_no_growth": {"left_on_each_nm2": {"CH3C(CH)O*": 3.6, "AlH(CH3)*": 3.3, "O*": 2.2, "AlH2(CH3)*": 1.2}, "most_limiting_step": "None was confirmed. Making Cu(acac)2* → Cu(acac)* + acac* ten times faster both ways raises the growth a few cycles later from 0.14 to 0.22, the most of 14 tried that pile up no residue, but that gain fades. Over the last 20 of 200 more cycles the mean growth is 0.12 with that haste, and 0.12 without. No other step was followed so long."}}, "RPBE": {"outcomes": {"50 to 75 °C": "no growth of CuAl, with solid Al2O3 favoured; the co-reactant by itself, from the clean face, goes on depositing its own metal", "100 °C": "growth, off the film's composition, with solid Al2O3 favoured; the co-reactant by itself, from the clean face, goes on depositing its own metal", "125 to 200 °C": "the cycles deposit an excess of the co-reactant's metal, with solid Al2O3 favoured; the co-reactant by itself, from the clean face, goes on depositing its own metal", "225 to 275 °C": "the cycles deposit an excess of the co-reactant's metal, off the film's composition, with solid Al2O3 favoured; the co-reactant by itself, from the clean face, goes on depositing its own metal", "300 °C": "the cycles deposit an excess of the co-reactant's metal, with solid Al2O3 favoured; the co-reactant by itself, from the clean face, goes on depositing its own metal", "325 to 525 °C": "the cycles deposit an excess of the co-reactant's metal, off the film's composition, with solid Al2O3 favoured; the co-reactant by itself, from the clean face, goes on depositing its own metal", "550 to 650 °C": "the cycles deposit an excess of the co-reactant's metal, off the film's composition, with solid C favoured; the co-reactant by itself, from the clean face, goes on depositing its own metal"}, "°C": [100, 150, 200, 250, 300, 350, 400], "Cu in a cycle": [0.63, 0, 0, 0.57, 0.018, 0.46, 0.46], "Al in a cycle": [1.2, 5.4, 54, 1400, 2700, 210000, 210000], "Cu from the precursor alone, with no sink for its carbon": [0, 0, 0, 0, 0, 0, 0], "Cu from the precursor alone, if its residues can form solids, and its carbon graphite, with no barrier": [0, 0, 0, 0, 0, 0, 0], "atoms from AlH(CH3)2 alone, in one dose after a long exposure of the clean face": [44, 880, 7200, 33000, 130000, 210000, 210000], "still_changing_in_the_last_cycle": "100 and 250 to 275 °C", "where_the_layer_swings_from_cycle_to_cycle_so_that_the_last_ones'_mean_is_given": "125 °C", "C left in broken ligands by its first dose": [12, 8.4, 7.8, 7.6, 7.3, 6.3, 3.0], "at_75_°C_where_the_cycles_give_no_growth": {"left_on_each_nm2": {"Al*": 5.5, "CH3C(CH)O*": 5.2, "AlH(CH3)*": 4.5, "AlH2(CH3)*": 0.56}, "most_limiting_step": "Cu(acac)2* → Cu(acac)* + acac*, in the dose and purge of Cu(acac)2. Its barrier on the bare face is 0.00 eV. Made ten times faster both ways, it raises the growth a few cycles later from 0.0051 to 0.028, the most of 20 tried that pile up no residue. Over the last 20 of 200 more cycles the mean growth is 0.028 with that haste, and 0.0052 without."}}, "rev-vdW-DF2, if every adsorbate crowds every other": {"50 to 100 °C": "no growth of CuAl, with solid Al2O3 favoured", "125 to 275 °C": "no growth of CuAl, with solid Al2O3 favoured; the co-reactant by itself, from the clean face, goes on depositing its own metal", "300 to 500 °C": "the cycles deposit an excess of the co-reactant's metal, with solid Al2O3 favoured; the co-reactant by itself, from the clean face, goes on depositing its own metal", "525 to 600 °C": "the cycles deposit an excess of the co-reactant's metal, off the film's composition, with solid Al2O3 favoured; the co-reactant by itself, from the clean face, goes on depositing its own metal", "625 to 650 °C": "the cycles deposit an excess of the co-reactant's metal, off the film's composition; the co-reactant by itself, from the clean face, goes on depositing its own metal"}}, "one_simulated_cycle": {"about": "Cycle 100 of rev-vdW-DF2's simulation at 50 °C, on each nm². Only the largest amounts are given.", "doses": [{"dose": "Cu(acac)2", "gases_given_off_less_taken_up": {"Al(acac)(CH3)2(g)": 0.44, "H2(g)": 0.43, "Cu(acac)2(g)": -0.36, "[AlH(CH3)2]2(g)": 0.0059}, "left_after_its_purge": {"AlH2(CH3)*": 4.2, "CH3C(CH)O*": 3.0, "AlH(CH3)*": 2.7, "O*": 2.1, "CH3C(O)CHC(CH2)O*": 1.1, "H*": 0.35}, "change_in_solids": {"CuAl(s)": 0.36}}, {"dose": "AlH(CH3)2", "gases_given_off_less_taken_up": {"Al(CH3)3(g)": 0.92, "[AlH(CH3)2]2(g)": -0.92, "H2(g)": 0.48, "Al(acac)(CH3)2(g)": 0.2, "AlH2(acac)(g)": 0.093, "[AlH(CH3)2]3(g)": -0.065}, "left_after_its_purge": {"AlH2(CH3)*": 4.2, "AlH(CH3)*": 3.8, "CH3C(CH)O*": 3.0, "O*": 2.1, "CH3C(O)CHC(CH2)O*": 1.1, "H*": 0.25}, "change_in_solids": {}}]}, "simulated_window_up_to_400_°C": {"rev-vdW-DF2": "none", "r²SCAN+rVV10": "none", "optB88-vdW": "none", "RPBE": "none", "agreement": "No functional has one.", "rev-vdW-DF2, if every adsorbate crowds every other": "none"}}